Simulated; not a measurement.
{"formula": "HoCoSn", "space_group": "Pnma", "property": "electric field gradients and quadrupole couplings", "method": {"name": "r²SCAN", "program": "our DFT code", "known_error": "In our tests on 74 crystals, none a known magnet or with a U, 83 quadrupole couplings lay typically 10% from the measured ones, but small ones can be far off, and in four salts with nearly degenerate d orbitals Fe's Mössbauer splittings were mostly 1.6 to 3 times too large."}, "notes": ["The gradients are for atoms at rest. Vzz is the tensor's principal value of largest size. A coupling is the size of eQVzz/h, for the isotope's tabulated quadrupole moment Q (Stone, IAEA, INDC(NDS)-0833, 2021).", "Spin–orbit coupling is left out, which can move the gradients at and beside Sn. In our tests it moved some heavy elements' by next to nothing, and Bi's in Bi₂Se₃ by over half.", "The gradients are those of the magnetic state, whose order, uneven filling of the orbitals or slight distortion can give a site a gradient or an asymmetry that the structure's symmetry forbids. Where it makes a site's atoms differ, the largest is given. An NQR line leaves out the hyperfine field of that order, which would split it.", "In our tests on five metals of lanthanides with 4f in the core, each relaxed in both codes, our DFT code's and VASP's gradients at atoms other than the lanthanide and Pt differed by up to a quarter, and small ones and their asymmetries by more.", "Any hyperfine field from the 4f moments of Ho is left out.", "The remaining notes are on the crystal's structure and ground state.", "Ho is calculated as trivalent, with its 4f electrons held in the core, so their moment and levels are left out. Its PAW file is pslibrary's, regenerated with an added f projector that was set by agreement with VASP.", "r²SCAN puts the magnetic metals Cr, Fe and Co too low in energy beside many of their compounds, so one that has been made can seem unstable, most of all where that element is among its competing phases.", "A non-collinear magnetic order, of which none was calculated, may be lower.", "The ground state's values with spin–orbit coupling are our DFT code's without it, plus the changes that VASP finds in r²SCAN, since our DFT code can't add it with our PAW files that hold 4f electrons in the core.", "r²SCAN can give a metal moments that are too large, or that the real one lacks, and can choose the wrong order."], "caution": "Some of these results are doubtful; see the notes after them.", "structure": {"cell": {"a": 7.291, "b": 4.57, "c": 7.428}, "sites": [["Ho", "4c", 0.0234, 0.25, 0.2128], ["Co", "4c", 0.3424, 0.25, 0.9338], ["Sn", "4c", 0.2096, 0.25, 0.6024]], "relaxed_in": "r²SCAN", "starting_structure": "a calculated one from the Materials Project"}, "values": {"sites": {"Ho": {"Vzz_1e21_V_per_m2": null}, "Co": {"Vzz_1e21_V_per_m2": 3.93, "asymmetry": 0.36, "Vzz_axis": "at 89° to its shortest bond (to Sn)", "isotope": "59Co", "quadrupole_coupling_size_MHz": 39.9, "highest_NQR_line_MHz": 8.44}, "Sn": {"Vzz_1e21_V_per_m2": 5.53, "asymmetry": 0.57}}}, "ground_state": {"method": "r²SCAN", "program": "our DFT code", "energy_above_hull_meV_per_atom": 39, "magnetic_order_without_4f_moments": "antiferromagnetic"}, "notes_on_the_results": {"notes": ["In 10²¹ V/m², Vzz comes out as −8.05 (asymmetry 0.64) at Ho. That isn't given as a value, since the 4f electrons are frozen as a round shell, which leaves out their own gradient.", "By Löwdin's projections, Co's d orbitals hold 7.81 electrons, and dxy + dx²−y² − (dxz + dyz)/2 − dz² is +0.07, with z along the axis of Vzz. These counts move charge from anions to cations, so they compare only between sites with like neighbours, and to about 0.03 electron. A positive imbalance makes Vzz more positive, but uneven p orbitals, which aren't counted, often outweigh it.", "At Sn, a coarser mesh of k-points may change the gradient by up to a quarter, or by 0.04 × 10²¹ V/m² where it is small.", "The remaining notes are on the crystal's structure and ground state.", "Learned potentials relaxed some other structures of this formula and put them higher, and DFT didn't calculate them, so one may still be lower."]}, "run_times": {"this_property": ["Our DFT code, r²SCAN single point with electric field gradients, 2 runs (12 atoms, spin-polarised): 65 s (350 k-points) and 2.2 min (720 k-points) on 16 vCPUs (AMD EPYC).", "Our DFT code, r²SCAN single point (12 atoms, 350 k-points, spin-polarised): 82 s on 16 vCPUs (AMD EPYC).", "Together these used 74 vCPU-minutes."]}}